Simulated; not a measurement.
{"formula": "C26H20N2S6", "space_group": "P-1", "property": "Bader charges", "method": {"name": "r²SCAN+rVV10, with Bader's analysis of the density", "program": "our DFT code", "known_error": "In our tests on over 100 crystals, our DFT code's and VASP's mean charges of an element differed by 0.01 e in the median, and by about 0.3 e at most, in perchlorates, where our DFT code's match a calculation with all the electrons."}, "notes": ["Sites are numbered by element in the order of the structure's list, and are given only where an element's atoms differ by 0.05 e or more.", "A Bader charge is not an oxidation state: in a salt it's usually smaller, and in an alloy it also counts how the atoms share the space.", "Our own script averages the atoms' charges, and gives any maximum of the density on a bond between two like atoms of a non-metal or metalloid to those atoms."], "caution": "The crystal's structure or ground state is in some doubt; see the notes after the results.", "structure": {"cell": {"a": 7.348, "b": 7.725, "c": 11.104, "alpha": 72.36, "beta": 74.05, "gamma": 88.53}, "sites": [["C", "2i", 0.005, 0.4615, 0.0635], ["C", "2i", 0.0704, 0.8883, 0.2224], ["C", "2i", 0.0779, 0.0607, 0.9576], ["C", "2i", 0.0831, 0.1488, 0.8238], ["C", "2i", 0.0809, 0.3576, 0.2785], ["C", "2i", 0.1394, 0.6642, 0.8324], ["C", "2i", 0.2028, 0.8522, 0.5973], ["C", "2i", 0.2196, 0.0056, 0.141], ["C", "2i", 0.2292, 0.0945, 0.006], ["C", "2i", 0.2383, 0.2689, 0.7422], ["C", "2i", 0.3431, 0.7641, 0.5091], ["C", "2i", 0.3825, 0.2139, 0.92], ["C", "2i", 0.3865, 0.3, 0.7899], ["H", "2i", 0.0648, 0.8202, 0.3246], ["H", "2i", 0.1041, 0.9282, 0.547], ["H", "2i", 0.2416, 0.3374, 0.6405], ["H", "2i", 0.2746, 0.944, 0.6298], ["H", "2i", 0.27, 0.6704, 0.4787], ["H", "2i", 0.3357, 0.0322, 0.1771], ["H", "2i", 0.422, 0.8698, 0.4205], ["H", "2i", 0.444, 0.6905, 0.5589], ["H", "2i", 0.4984, 0.2389, 0.9567], ["H", "2i", 0.506, 0.3935, 0.7257], ["N", "2i", 0.0873, 0.7187, 0.7169], ["S", "2i", 0.1759, 0.3251, 0.401], ["S", "2i", 0.1927, 0.5012, 0.1205], ["S", "2i", 0.34, 0.7342, 0.8471]], "relaxed_in": "r²SCAN+rVV10", "starting_structure": "a measured one from the Crystallography Open Database"}, "values": {"mean_charges_e": {"C": 0.0, "H": 0.05, "N": -1.28, "S": 0.27}, "charges_of_unlike_sites_e": {"C1": -0.13, "C2": -0.05, "C3": -0.02, "C4": -0.01, "C5": -0.05, "C6": 0.1, "C7": 0.33, "C8": -0.04, "C9": -0.02, "C10": -0.05, "C11": -0.02, "C12": -0.04, "C13": -0.04, "S1": 0.18, "S2": 0.4, "S3": 0.23}, "mean_basin_volumes_Å3": {"C": 9.9, "H": 6.7, "N": 10.4, "S": 27.4}}, "ground_state": {"method": "r²SCAN+rVV10", "program": "our DFT code", "energy_above_hull_meV_per_atom": 161, "magnetic_order": "none"}, "notes_on_the_results": {"notes": ["The remaining notes are on the crystal's structure and ground state.", "Its volume ends 5% smaller than in the measured structure from which it began. The calculation leaves out thermal and zero-point expansion.", "In our tests on crystals of molecules, so narrow a gap in r²SCAN+rVV10 was typically 25 to 40% narrower than HSE06's, which may itself be too narrow."]}, "run_times": {"this_property": ["Our DFT code, r²SCAN+rVV10 single point with Bader charges (54 atoms, 84 k-points): 42 s on 16 vCPUs (AMD EPYC)."]}}